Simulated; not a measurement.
{"formula": "Ca2CuZn", "space_group": "Amm2", "property": "relaxed structure and formation energy", "method": {"name": "r²SCAN", "program": "dft", "known_error": "On alloys and other crystals with few anions or none in our tests, it missed measured formation enthalpies by 0.05 eV per atom and volumes by 1.5% on average. Its competing phases and elements may have used any of our builds. Put on one zero, their energies agreed within 0.13 meV per atom in nine of ten, but about one magnetic run in fifty ended in another state."}, "notes": ["A learned potential took the relaxation's first steps, and DFT finished it. No distortion of lower symmetry was looked for, except any that an order of spins or orbitals brings, so the crystal may be unstable against one.", "The hull is built from a list of measured and predicted phases of these elements, in the same method. Most of those were relaxed by a learned potential and then loosely by DFT, which in a few left the potential's cell as it was.", "In our tests the cohesive energies of 22 transition metals missed by 0.4 eV per atom on average, and a compound carries its elements' errors in proportion.", "The states at the Fermi level are averaged over about 0.1 eV.", "A label such as Ca1 counts that element's sites, in the structure's order.", "The formation energy is relative to fcc Ca, fcc Cu and hcp Zn.", "Our list of phases has no other structure of this formula, so none was compared."], "values": {"formation_energy_eV_per_atom": -0.176, "energy_above_hull_meV_per_atom": 4, "cohesive_energy_eV_per_atom": 2.56, "band_gap_eV": 0.0, "states_at_fermi_level_per_eV_per_atom": 0.62, "unenhanced_sommerfeld_coefficient_mJ_per_K2_per_mol_of_atoms": 1.46, "density_g_per_cm3": 3.48, "volume_Å3_per_atom": 24.98, "magnetic_order": "none", "dimensions_of_bonding": 3, "is_polar": true, "nearest_neighbours_Å": {"Cu–Zn": 2.48, "Ca–Cu": 3.06, "Ca–Zn": 3.07}, "neighbours": {"Ca1": "3 Cu (2 at 3.06 and 1 at 3.28 Å), 4 Zn at 3.16 Å and 6 Ca at 3.81 Å", "Ca2": "3 Zn (2 at 3.07 and 1 at 3.27 Å), 4 Cu at 3.17 Å and 6 Ca at 3.81 Å", "Cu": "2 Zn at 2.48 Å (119° apart) and 7 Ca (2 at 3.06, 4 at 3.17 and 1 at 3.28 Å)", "Zn": "2 Cu at 2.48 Å (119° apart) and 7 Ca (2 at 3.07, 4 at 3.16 and 1 at 3.27 Å)"}, "lowest_mixture_of_other_formulas": [{"formula": "Ca3Cu2Zn2", "space_group": "Pbcm", "share_of_atoms": 0.583, "formation_energy_eV_per_atom": -0.201, "structure_is_by_analogy": true}, {"formula": "Ca2Cu", "space_group": "Pnma", "share_of_atoms": 0.25, "formation_energy_eV_per_atom": -0.084, "structure_is_from": "the Materials Project"}, {"formula": "CaZn", "space_group": "Pnma", "share_of_atoms": 0.167, "formation_energy_eV_per_atom": -0.252, "structure_is_by_analogy": true}], "energy_above_that_mixture_meV_per_atom": 4}, "structure": {"cell": {"a": 4.278, "b": 4.265, "c": 10.95}, "sites": [["Ca", "2a", 0, 0, 0], ["Ca", "2b", 0.5, 0, 0.2874], ["Cu", "2a", 0, 0, 0.7008], ["Zn", "2b", 0.5, 0, 0.5859]], "relaxed_in": "r²SCAN", "before_relaxation": {"source": "a calculated one from the Open Quantum Materials Database", "space_group": "Amm2", "cell": {"a": 4.287, "b": 4.162, "c": 11.104}, "sites": [["Ca", "2a", 0, 0, 0], ["Ca", "2b", 0.5, 0, 0.2861], ["Cu", "2a", 0, 0, 0.7057], ["Zn", "2b", 0.5, 0, 0.581]]}}, "notes_on_the_results": {"notes": ["The relaxed crystal is itself among the listed phases, one from OQMD.", "No lower state came from starting with parallel or opposed spins."]}, "run_times": {"relaxation_and_ground_state": ["The learned potential PET-MAD, first guess at the structure, which DFT may not use (4 atoms): 14 s on 4 vCPUs (Intel Xeon).", "r²SCAN single point, 9 runs: from 9 s (4 atoms, 320 k-points, light settings) to 33 s (8 atoms, 160 k-points, spin-polarised, light settings) on 4 vCPUs (AMD EPYC), summing to 2.6 min.", "r²SCAN single point, 2 runs (8 atoms, 192 k-points, spin-polarised, light settings): 17 to 32 s each on 16 vCPUs (AMD EPYC).", "r²SCAN relaxation (4 atoms, 420 k-points, 4 steps): 17 s on 4 vCPUs (AMD EPYC).", "r²SCAN relaxation (4 atoms, 2,160 k-points, 5 steps): 21 s on 16 vCPUs (AMD EPYC).", "r²SCAN single point with band energies (4 atoms, 480 k-points, bands at 358 k-points): 22 s on 4 vCPUs (AMD EPYC).", "Together these used 33 vCPU-minutes."]}}